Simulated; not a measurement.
{"title": "SiCl₄(g) → SiCl₃* + Cl*, at the two atoms of one dimer (bare Si and bare Ge) on otherwise H-covered Si(001)-2×1", "sort": "dissociative adsorption", "process": "epitaxy on Si from the vapour, or its doping, pretreatment or contamination", "equation": "SiCl₄(g) → SiCl₃* + Cl*", "surface": "H-covered Si(001)-2×1: rows of dimers, eight to a cell. Each dangling bond bears H, except at the reacting site. The site is the two atoms of one dimer (Si and Ge), which are bare. What it costs to uncover a site isn't counted. In the equation, * marks a group on the surface.", "molecules": ["silicon tetrachloride"], "series": [{"series": "dissociative adsorption, as the reaction changes (crystal: Si; face: (001)-2×1; cover of the other sites: H; at the two atoms of one dimer (bare Si and bare Ge))", "what_changes": "the reaction", "here": "SiCl₄(g) → SiCl₃* + Cl*"}, {"series": "dissociative adsorption, as the site's atoms change (reaction: SiCl₄(g) → SiCl₃* + Cl*; crystal: Si; face: (001)-2×1; cover of the other sites: H; site: the two atoms of one dimer)", "what_changes": "the site's atoms", "here": "at the two atoms of one dimer (bare Si and bare Ge)"}, {"series": "dissociative adsorption, as the site changes (reaction: SiCl₄(g) → SiCl₃* + Cl*; crystal: Si; face: (001)-2×1; cover of the other sites: H; site's atoms: Si and Ge)", "what_changes": "the site", "here": "at the two atoms of one dimer (bare Si and bare Ge)"}], "method": {"slab": "The slab has 7 atomic layers, and was built at the bulk's r²SCAN+rVV10 lattice constants. Its lowest two layers are held, as is the underside's ending of H. The top's reconstruction and cover were chosen, and weren't tested against others. For this record DFT relaxed all but the 64 held atoms of the slab's 158 (GeSi₁₁₁H₄₆), in a periodic cell of 15.37 by 15.37 Å at 90° (2.36 nm²) that is 27.5 Å high.", "dft": "Plane-wave PAW DFT in our DFT code, with a cutoff of 510 eV (around which the plane waves fade out), the single k-point (0.25, 0.25), Gaussian smearing of 0.02 eV and a dipole correction. Each gas is one molecule in a box, at the same cutoff. Structures were converged on r²SCAN+rVV10's own forces, to 0.03 eV/Å unless a doubt says otherwise, by our optimiser, in which a learned potential only chooses the next point. Each energy is then a single point with a search for lower electronic states, magnetic ones included. The values in HSE06-D3(BJ), rev-vdW-DF2, RPBE and ωB97M-V are such single points on r²SCAN+rVV10's structures, and not those methods' own minima or saddles. RPBE has no dispersion term, so can put a state that dispersion binds, as it does a large adsorbed molecule, far too high.", "search": "Paths were searched with the potential PET-MAD (PET-MAD-S 1.6, learned from r²SCAN without spin), with D3(BJ) added. From 2 choices of reacting atoms it relaxed 95 poses with the bonds half made, tried to climb from 4 of them to saddles, and drove the bonds from 10 other starts, and found 8 paths, repeats included. The choices were of these sorts: SiCl₃ goes to the Si atom and Cl to the Ge atom; SiCl₃ goes to the Ge atom and Cl to the Si atom. 4 of the lowest paths were then tried in DFT. The record gives one that runs downhill from the gas if there is one, and otherwise the lowest, preferring those without side reactions. Each saddle has a negative curvature in DFT, and was followed down on both sides. A lower path, or another reaction altogether, may exist. Any barrier between the gas and the path's start wasn't searched for in DFT.", "zero_point_terms": "They are harmonic, from the vibrations of 11 atoms at and around the reacting bonds, with all the others held. Each is for r²SCAN+rVV10's own states, and needn't suit a method whose value is between others.", "warnings": "The optimiser's points go through the program's interface for dynamics, which can warn of a trajectory's energy whenever the search jumps to an unrelated structure. A real change of electronic state at a given structure shows against its single point, and is then listed as a doubt."}, "known_errors": ["This sort of step missed our check against measurements. Against 3 measured activation energies of hydrides' and HCl's sticking on Si(001) and Ge(001), with zero-point terms added and the lowest of our mechanisms for each, r²SCAN+rVV10 was off by 0.33 eV on average (98% of their mean size), and too low in each. On the same structures the error was 0.26 eV (77%) in HSE06-D3(BJ), 0.21 eV (62%) in rev-vdW-DF2, 0.19 eV (57%) in RPBE. An apparent activation energy of sticking is only a rough measure of the saddle's energy from the gas.", "In 94 random steps of this kind, a second search with two to four times the tries found a path more than 0.1 eV lower, or one with no barrier, in 6, where barriers averaged 1.0 eV. Six slower ones hadn't ended, and neither search can find a mechanism that wasn't among its routes.", "On our structures, mostly of non-metals, VASP's single points repeated 133 of r²SCAN+rVV10's barriers to 0.008 eV on average (1% of their mean size), and 159 reaction energies to 0.012 eV (1%). A finer k-mesh moved such values by under 0.01 eV on average (under 1%), and by 0.17 eV at most.", "Energies are electronic ones, extrapolated to no smearing, with no zero-point, thermal or entropy terms and no spin–orbit coupling. They hold for this slab and coverage, and the slab's size wasn't varied for this case."], "reacting_bonds": {"site_and_mechanism": "SiCl₃ goes to the Ge atom and Cl to the Si atom", "bonds_to_form": ["Si159–Ge12", "Cl160–Si11"], "bonds_to_break": ["Si159–Cl160"]}, "outcome": "One saddle was found on the path.", "values": [{"quantity": "barrier", "definition": "The energy of the saddle less that of the path's start.", "eV": {"r²SCAN+rVV10": 0.36, "HSE06-D3(BJ)": 0.35, "rev-vdW-DF2": 0.37, "RPBE": 0.52, "ωB97M-V": 0.41}, "agreement": "The slab's 4 methods with dispersion span 0.06 eV, or 17% of r²SCAN+rVV10's value.", "zero_point_term_to_add_eV": {"r²SCAN+rVV10": 0.0}}, {"quantity": "saddle's energy from the gas", "definition": "The energy of the saddle less that of the reactants apart. It's negative where the saddle lies below the gas's level.", "eV": {"r²SCAN+rVV10": -0.03, "HSE06-D3(BJ)": -0.21, "rev-vdW-DF2": -0.03, "RPBE": 0.72, "ωB97M-V": -0.12}, "agreement": "The slab's 4 methods with dispersion agree on the sign, and span 0.18 eV.", "zero_point_term_to_add_eV": {"r²SCAN+rVV10": 0.01}}, {"quantity": "reverse barrier", "definition": "The energy of the saddle less that of the path's end.", "eV": {"r²SCAN+rVV10": 2.33, "HSE06-D3(BJ)": 2.4, "rev-vdW-DF2": 2.13, "RPBE": 1.96, "ωB97M-V": 2.44}, "agreement": "The slab's 4 methods with dispersion span 0.31 eV, or 13% of r²SCAN+rVV10's value.", "zero_point_term_to_add_eV": {"r²SCAN+rVV10": -0.02}}, {"quantity": "largest rise", "definition": "Each method's own largest rise from one state to a later one, between the reactants and the products, among the states that it calculated. In r²SCAN+rVV10 it's from the path's start to the saddle.", "eV": {"r²SCAN+rVV10": 0.36, "HSE06-D3(BJ)": 0.35, "rev-vdW-DF2": 0.37, "RPBE": 0.72, "ωB97M-V": 0.41}, "agreement": "The slab's 4 methods with dispersion span 0.06 eV, or 17% of r²SCAN+rVV10's value.", "zero_point_term_to_add_eV": {"r²SCAN+rVV10": 0.0}}, {"quantity": "adsorption energy", "definition": "The energy of the path's start less that of the reactants apart. It's negative where the gas binds, before it reacts. Only places near the reacting sites were searched.", "eV": {"r²SCAN+rVV10": -0.4, "HSE06-D3(BJ)": -0.57, "rev-vdW-DF2": -0.4, "RPBE": 0.2, "ωB97M-V": -0.52}, "agreement": "The slab's 4 methods with dispersion agree on the sign, and span 0.17 eV, or 42% of r²SCAN+rVV10's value. RPBE, without dispersion, has the opposite sign to r²SCAN+rVV10.", "zero_point_term_to_add_eV": {"r²SCAN+rVV10": 0.01}}, {"quantity": "reaction energy", "definition": "The energy of the path's end less that of the reactants apart. It's negative where the step releases energy. The product is the minimum in which this path ends, and may not be the lowest.", "eV": {"r²SCAN+rVV10": -2.36, "HSE06-D3(BJ)": -2.61, "rev-vdW-DF2": -2.16, "RPBE": -1.24, "ωB97M-V": -2.56}, "agreement": "The slab's 4 methods with dispersion agree on the sign, and span 0.45 eV, or 19% of r²SCAN+rVV10's value. RPBE, without dispersion, has the same sign as r²SCAN+rVV10.", "zero_point_term_to_add_eV": {"r²SCAN+rVV10": 0.03}}], "rate_constants": {"about": "log₁₀ of rates in s⁻¹ over one saddle at one site, by harmonic transition-state theory. Each takes its method's energies, and r²SCAN+rVV10's quantum vibrations of the atoms that the zero-point terms cover, with those under 50 cm⁻¹ raised to that. The spread is that of the methods with dispersion. It isn't the whole error, since tunnelling, other paths, anharmonic motion and the other atoms' entropy are left out. None is given where a barrier is too low for the theory, or from a molecule that the method binds by under 3kT. They haven't been checked against measurements, and aren't rates of growth or etching.", "tables": [{"of": "From the gas over the saddle. It's for a free site and an ideal gas at 1 Torr, and holds while adsorbed molecules mostly desorb again. None is given where they would mostly fill the site.", "rates": [{"celsius": 400, "log10_per_second": {"r²SCAN+rVV10": 1.0, "HSE06-D3(BJ)": 2.4, "rev-vdW-DF2": 1.0, "RPBE": -4.6, "ωB97M-V": 1.7}, "spread_in_decades": 1.4}, {"celsius": 600, "log10_per_second": {"r²SCAN+rVV10": 1.2, "HSE06-D3(BJ)": 2.3, "rev-vdW-DF2": 1.2, "RPBE": -3.1, "ωB97M-V": 1.7}, "spread_in_decades": 1.1}, {"celsius": 800, "log10_per_second": {"r²SCAN+rVV10": 1.4, "HSE06-D3(BJ)": 2.2, "rev-vdW-DF2": 1.4, "RPBE": -2.2, "ωB97M-V": 1.8}, "spread_in_decades": 0.8}, {"celsius": 1000, "log10_per_second": {"r²SCAN+rVV10": 1.5, "HSE06-D3(BJ)": 2.2, "rev-vdW-DF2": 1.5, "RPBE": -1.5, "ωB97M-V": 1.8}, "spread_in_decades": 0.7}]}, {"of": "From the path's start over the saddle. The molecule can desorb instead, so this doesn't rank gases by how readily they react.", "rates": [{"celsius": 400, "log10_per_second": {"r²SCAN+rVV10": 9.2, "HSE06-D3(BJ)": 9.3, "rev-vdW-DF2": 9.1, "RPBE": null, "ωB97M-V": 8.9}, "spread_in_decades": 0.4}, {"celsius": 600, "log10_per_second": {"r²SCAN+rVV10": 9.8, "HSE06-D3(BJ)": 9.9, "rev-vdW-DF2": 9.8, "RPBE": null, "ωB97M-V": 9.6}, "spread_in_decades": 0.3}, {"celsius": 800, "log10_per_second": {"r²SCAN+rVV10": 10.2, "HSE06-D3(BJ)": 10.3, "rev-vdW-DF2": 10.2, "RPBE": null, "ωB97M-V": 10.0}, "spread_in_decades": 0.3}, {"celsius": 1000, "log10_per_second": {"r²SCAN+rVV10": 10.5, "HSE06-D3(BJ)": 10.5, "rev-vdW-DF2": 10.4, "RPBE": null, "ωB97M-V": 10.3}, "spread_in_decades": 0.2}]}, {"of": "Backwards from the path's end over the saddle.", "rates": [{"celsius": 400, "log10_per_second": {"r²SCAN+rVV10": -4.7, "HSE06-D3(BJ)": -5.2, "rev-vdW-DF2": -3.2, "RPBE": -1.9, "ωB97M-V": -5.6}, "spread_in_decades": 2.4}, {"celsius": 600, "log10_per_second": {"r²SCAN+rVV10": -0.7, "HSE06-D3(BJ)": -1.1, "rev-vdW-DF2": 0.4, "RPBE": 1.4, "ωB97M-V": -1.4}, "spread_in_decades": 1.8}, {"celsius": 800, "log10_per_second": {"r²SCAN+rVV10": 1.8, "HSE06-D3(BJ)": 1.5, "rev-vdW-DF2": 2.7, "RPBE": 3.5, "ωB97M-V": 1.3}, "spread_in_decades": 1.4}, {"celsius": 1000, "log10_per_second": {"r²SCAN+rVV10": 3.5, "HSE06-D3(BJ)": 3.2, "rev-vdW-DF2": 4.3, "RPBE": 5.0, "ωB97M-V": 3.1}, "spread_in_decades": 1.2}]}]}, "notes": ["HSE06-D3(BJ)'s values are less sure, since the program warned of the surface before the step and the path's start (dispersion reference change)."], "states": {"about": "All of these are r²SCAN+rVV10's, unless a key names another method. An atom's number is its place in the cell, and a bonded neighbour is any atom within about 1.3 times the sum of the covalent radii, which at a saddle can be a mere contact. Energies count from the surface before the step, with any arriving gas far away. An imaginary wavenumber is from DFT's curvature along a direction that the optimiser's model gave, so its size is a lower limit. Bader's charges are left out where their basins were doubtful, and on a slab with covalent bonds between like atoms, where their signs can mislead. Löwdin's are on another scale, and are too positive by the electrons that their orbitals miss, as their mean shows. A slab's gap and edges are those of the whole thin slab at its k-points, surface states and underside included, so they aren't the material's own. Those points omit Γ, so they can overstate even the slab's gap, and serve only to compare states. Where a molecule has no bound empty level, its LUMO is a state of its box. The dipole is the whole cell's, and is positive where its positive end is on top.", "in_order": [{"state": "the surface before the step", "is": "a minimum", "bonded_neighbours_Å": {"Si11": "Si23 2.33, Si27 2.33, Ge12 2.40", "Ge12": "Si11 2.40, Si24 2.46, Si28 2.46"}, "loewdin_charges_e": {"Si11": 0.26, "Ge12": -0.19, "mean of all atoms": 0.04}, "gap_eV": {"r²SCAN+rVV10": 1.22, "HSE06-D3(BJ)": 1.63}, "band_edges_from_the_vacuum_eV": {"r²SCAN+rVV10": {"highest_filled": -5.27, "lowest_empty": -4.05}, "HSE06-D3(BJ)": {"highest_filled": -5.46, "lowest_empty": -3.83}}, "dipole_e_Å": 0.15}, {"state": "the arriving gas", "is": "a molecule of SiCl₄", "lengths_Å": {"Si159–Cl160": 2.02}, "bonded_neighbours_Å": {"Si159": "Cl160 2.02, Cl161 2.02, Cl162 2.02, Cl163 2.02", "Cl160": "Si159 2.02"}, "loewdin_charges_e": {"Si159": 1.19, "Cl160": -0.2, "mean of all atoms": 0.08}, "homo_lumo_gap_eV": {"r²SCAN+rVV10": 7.08, "HSE06-D3(BJ)": 7.89}}, {"state": "the path's start", "is": "a minimum", "energy_eV": -0.4, "lengths_Å": {"Si159–Ge12": 4.33, "Cl160–Si11": 3.1, "Si159–Cl160": 2.04}, "bonded_neighbours_Å": {"Si11": "Si23 2.33, Si27 2.33, Ge12 2.42", "Ge12": "Si11 2.42, Si24 2.46, Si28 2.46", "Si159": "Cl162 2.02, Cl163 2.02, Cl161 2.02, Cl160 2.04", "Cl160": "Si159 2.04"}, "loewdin_charges_e": {"Si11": 0.26, "Ge12": -0.22, "Si159": 1.17, "Cl160": -0.17, "mean of all atoms": 0.04}, "gap_eV": {"r²SCAN+rVV10": 1.35, "HSE06-D3(BJ)": 1.76}, "dipole_e_Å": 0.34}, {"state": "the saddle", "is": "a saddle", "energy_eV": -0.03, "lengths_Å": {"Si159–Ge12": 3.17, "Cl160–Si11": 2.38, "Si159–Cl160": 2.17}, "angles_deg": {"Cl160–Si159–Ge12": 80, "Si159–Cl160–Si11": 106}, "imaginary_wavenumber_per_cm": 107, "bonded_neighbours_Å": {"Si11": "Si27 2.33, Si23 2.33, Cl160 2.38, Ge12 2.42", "Ge12": "Si11 2.42, Si28 2.44, Si24 2.44", "Si159": "Cl162 2.03, Cl163 2.03, Cl161 2.06, Cl160 2.17", "Cl160": "Si159 2.17, Si11 2.38"}, "loewdin_charges_e": {"Si11": 0.28, "Ge12": -0.26, "Si159": 1.09, "Cl160": -0.06, "mean of all atoms": 0.04}, "gap_eV": {"r²SCAN+rVV10": 1.76, "HSE06-D3(BJ)": 2.17}, "dipole_e_Å": 0.19}, {"state": "the path's end", "is": "a minimum", "energy_eV": -2.36, "lengths_Å": {"Si159–Ge12": 2.38, "Cl160–Si11": 2.08, "Si159–Cl160": 4.47}, "bonded_neighbours_Å": {"Si11": "Cl160 2.08, Si27 2.35, Si23 2.35, Ge12 2.47", "Ge12": "Si159 2.38, Si28 2.40, Si24 2.40, Si11 2.47", "Si159": "Cl161 2.04, Cl162 2.05, Cl163 2.06, Ge12 2.38", "Cl160": "Si11 2.08"}, "loewdin_charges_e": {"Si11": 0.41, "Ge12": -0.15, "Si159": 0.94, "Cl160": -0.23, "mean of all atoms": 0.04}, "gap_eV": {"r²SCAN+rVV10": 1.97, "HSE06-D3(BJ)": 2.42}, "dipole_e_Å": -0.07}]}, "structures": {"about": "Positions in Å of the reacting groups and the atoms that hold them, with the vacuum along +z. The slab is periodic in its plane, so two bonded atoms may be printed a cell apart. The minima and saddles are r²SCAN+rVV10's.", "the path's start": "Si11 8.74 7.69 14.59; Ge12 11.03 7.69 15.37; Si23 7.79 5.73 13.75; Si24 11.42 5.82 13.81; Si27 7.79 9.64 13.75; Si28 11.42 9.55 13.81; Si159 8.20 7.69 18.65; Cl160 6.89 7.69 17.07; Cl161 7.12 7.69 20.35; Cl162 9.34 6.03 18.55; Cl163 9.34 9.35 18.54", "the saddle": "Si11 8.59 7.69 14.70; Ge12 10.94 7.69 15.29; Si23 7.78 5.72 13.75; Si24 11.43 5.80 13.82; Si27 7.78 9.66 13.74; Si28 11.43 9.57 13.82; Si159 9.65 7.69 18.19; Cl160 7.85 7.70 16.97; Cl161 8.60 7.69 19.96; Cl162 10.62 5.91 18.27; Cl163 10.64 9.45 18.28", "the path's end": "Si11 8.36 7.69 14.96; Ge12 10.82 7.69 15.01; Si23 7.80 5.75 13.75; Si24 11.43 5.73 13.76; Si27 7.79 9.63 13.75; Si28 11.43 9.64 13.76; Si159 11.96 7.69 17.10; Cl160 7.49 7.69 16.85; Cl161 10.73 7.71 18.73; Cl162 13.18 6.05 17.24; Cl163 13.19 9.33 17.22"}, "run_times": ["relaxations with the learned potential PET-MAD and D3(BJ) (158 atoms): 25 s on 8 vCPUs (Intel Xeon).", "r²SCAN+rVV10 relaxation in our DFT code, with the learned potential PET-MAD choosing the steps, 6 runs (158 to 163 atoms): 40 to 223 s each on 16 vCPUs (AMD EPYC).", "r²SCAN+rVV10 single point in our DFT code, with a search for lower electronic states, 9 runs (158 to 163 atoms): 86 to 293 s each on 16 vCPUs (AMD EPYC, Intel Xeon).", "search for the step's paths with the learned potential PET-MAD and D3(BJ) (163 atoms): 2,846 s on 16 vCPUs (AMD EPYC).", "r²SCAN+rVV10 relaxation of a molecule in our DFT code, with the learned potential PET-MAD choosing the steps (5 atoms): 13 s on 8 vCPUs (AMD EPYC).", "r²SCAN+rVV10 single point of a molecule in our DFT code, with a search for lower electronic states (5 atoms): 20 s on 8 vCPUs (AMD EPYC).", "r²SCAN+rVV10 search for saddles and their ends in our DFT code, with the learned potential PET-MAD choosing the steps (163 atoms): 1,302 s on 16 vCPUs (AMD EPYC).", "rev-vdW-DF2 single point of a molecule in our DFT code, with a search for lower electronic states (5 atoms): 12 s on 8 vCPUs (AMD EPYC).", "RPBE single point of a molecule in our DFT code, with a search for lower electronic states (5 atoms): 16 s on 8 vCPUs (Intel Xeon).", "HSE06-D3(BJ) single point of a molecule in our DFT code, with a search for lower electronic states (5 atoms): 14 s on 8 vCPUs (AMD EPYC).", "ωB97M-V single point of a molecule in our DFT code, with a search for lower electronic states (5 atoms): 73 s on 8 vCPUs (AMD EPYC).", "rev-vdW-DF2 single point in our DFT code, with a search for lower electronic states (158 atoms): 63 s on 16 vCPUs (AMD EPYC).", "RPBE single point in our DFT code, with a search for lower electronic states (158 atoms): 65 s on 16 vCPUs (AMD EPYC).", "HSE06-D3(BJ) single point in our DFT code, with a search for lower electronic states (158 atoms): 22 s on one H200.", "ωB97M-V single point in our DFT code, with a search for lower electronic states (158 atoms): 79 s on one H200.", "rev-vdW-DF2 single points on 3 structures in our DFT code, with a search for lower electronic states (163 atoms): 457 s on 16 vCPUs (Intel Xeon).", "RPBE single points on 3 structures in our DFT code, with a search for lower electronic states (163 atoms): 240 s on 16 vCPUs (AMD EPYC).", "HSE06-D3(BJ) single points on 3 structures in our DFT code, with a search for lower electronic states (163 atoms): 62 s on one H200.", "ωB97M-V single points on 3 structures in our DFT code, with a search for lower electronic states (163 atoms): 260 s on one H200.", "r²SCAN+rVV10 force constants by finite differences in our DFT code, 4 runs (158 to 163 atoms): 364 to 1,194 s each on 16 vCPUs (AMD EPYC).", "r²SCAN+rVV10 force constants by finite differences in our DFT code (5 atoms): 76 s on 8 vCPUs (AMD EPYC)."]}